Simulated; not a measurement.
{"formula": "Tl2PbMnCl6", "space_group": "P-1", "property": "Bader charges", "method": {"name": "r²SCAN+U+rVV10 (U = 1.7 eV on Mn), with Bader's analysis of the density", "program": "our DFT code", "known_error": "In our tests on over 100 crystals, our DFT code's and VASP's mean charges of an element differed by 0.01 e in the median, and by about 0.3 e at most, in perchlorates, where our DFT code's match a calculation with all the electrons."}, "notes": ["A Bader charge is not an oxidation state: in a salt it's usually smaller, and in an alloy it also counts how the atoms share the space.", "Our own script averages the atoms' charges, and gives any maximum of the density on a bond between two like atoms of a non-metal or metalloid to those atoms.", "The values leave out spin–orbit coupling.", "The remaining notes are on the crystal's structure and ground state.", "In our tests on five chlorides and bromides, the gap in r²SCAN with a U was up to 1.5 eV too narrow.", "With spin–orbit coupling a gap in r²SCAN+U+rVV10 is usually too narrow, so it needn't be nearer the real one than the gap without.", "r²SCAN+U+rVV10 can choose the wrong magnetic order, or give one to a crystal that really has none."], "values": {"mean_charges_e": {"Tl": 0.78, "Pb": 1.33, "Mn": 1.47, "Cl": -0.73}, "mean_basin_volumes_Å3": {"Tl": 33.1, "Pb": 23.3, "Mn": 11.1, "Cl": 30.5}}, "structure": {"cell": {"a": 7.241, "b": 7.288, "c": 7.321, "alpha": 90.54, "beta": 117.69, "gamma": 119.36}, "sites": [["Tl", "2i", 0.4984, 0.26, 0.7284], ["Pb", "1a", 0, 0, 0], ["Mn", "1g", 0, 0.5, 0.5], ["Cl", "2i", 0.0206, 0.8099, 0.3416], ["Cl", "2i", 0.0545, 0.6936, 0.8244], ["Cl", "2i", 0.4731, 0.6911, 0.6965]], "relaxed_in": "r²SCAN+U+rVV10 (U = 1.7 eV on Mn)", "starting_structure": "a calculated one from the Alexandria database"}, "ground_state": {"method": "r²SCAN+U+rVV10", "program": "our DFT code", "energy_above_hull_meV_per_atom": 42, "magnetic_order": "antiferromagnetic"}, "run_times": {"this_property": ["Our DFT code, r²SCAN+U+rVV10 single point with Bader charges (20 atoms, 72 k-points, spin-polarised): 1.8 min on 16 vCPUs (Intel Xeon)."]}}